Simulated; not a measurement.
{"formula": "CaZn2F6", "space_group": "P-31m", "property": "elastic stiffness", "method": {"name": "r²SCAN, from the stresses under strains of about 1% with the atoms relaxed, at 0 K", "program": "dft", "known_error": "In our tests of r²SCAN on semiconductors and insulators without moments, the bulk modulus was typically 6% from the measured one (167 crystals), and the shear modulus 4%, mostly too high (57)."}, "notes": ["The constants are the independent ones, in Voigt's notation, with x along a and y in the plane of a and b.", "The first three moduli are a polycrystal's, as Hill's means of Reuss's and Voigt's bounds, and they give the sound speeds and the Debye temperature. The hydrostatic bulk modulus is a single crystal's, in the limit of zero pressure. The minimum conductivity is Cahill's estimate of what vibrations alone would carry in the same solid fully disordered, at high temperature, and isn't the crystal's.", "An elastically stable crystal can still have unstable vibrations.", "The remaining notes are on the crystal's structure and ground state.", "The gap of a halide in r²SCAN is typically 25 to 35% too narrow, by our tests."], "structure": {"cell": {"a": 5.25, "c": 4.883}, "sites": [["Ca", "1a", 0, 0, 0], ["Zn", "2d", "1/3", "2/3", 0.5], ["F", "6k", 0.3516, 0, 0.2746]], "relaxed_in": "r²SCAN", "starting_structure": "a calculated one from the Alexandria database"}, "values": {"bulk_modulus_GPa": 84.2, "shear_modulus_GPa": 31.6, "young_modulus_GPa": 84.3, "poisson_ratio": 0.33, "elastically_stable": true, "elastic_constants_GPa": {"C11": 135, "C12": 74.0, "C13": 67.1, "C33": 91.7, "C44": 44.7, "C15": 11.1}, "density_g_per_cm3": 4.06, "hydrostatic_bulk_modulus_GPa": 82.0, "bulk_modulus_bounds_GPa": [82.0, 86.4], "shear_modulus_bounds_GPa": [29.0, 34.2], "universal_anisotropy_index": 0.95, "bulk_over_shear_modulus": 2.66, "young_moduli_along_x_y_z_GPa": [73.8, 73.8, 48.6], "linear_compressibilities_along_x_y_z_per_TPa": [2.42, 2.42, 7.36], "longitudinal_sound_speed_km_per_s": 5.58, "transverse_sound_speed_km_per_s": 2.79, "mean_sound_speed_km_per_s": 3.13, "debye_temperature_K": 397, "minimum_lattice_thermal_conductivity_W_per_m_K": 1.1}, "ground_state": {"method": "r²SCAN", "program": "dft", "energy_above_hull_meV_per_atom": 17, "magnetic_order": "none"}, "run_times": {"this_property": ["r²SCAN relaxation in a fixed cell for the elastic constants, 4 runs (9 atoms, 150 k-points): from 7 s to 17 s (both of those: 4 steps) on 4 vCPUs, summing to 47 s."]}}